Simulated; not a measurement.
{"formula": "ZnSi23", "space_group": "Pm-3n", "property": "relaxed structure and formation energy", "method": {"name": "r²SCAN", "program": "dft", "known_error": "On alloys and other crystals with few anions or none in our tests, it missed measured formation enthalpies by 0.05 eV per atom and volumes by 1.5% on average. Its competing phases and elements may have used any of our builds. Put on one zero, their energies agreed within 0.13 meV per atom in nine of ten, but about one magnetic run in fifty ended in another state."}, "notes": ["A learned potential took the relaxation's first steps, and DFT finished it. No distortion of lower symmetry was looked for, except any that an order of spins or orbitals brings, so the crystal may be unstable against one.", "The hull is built from a list of measured and predicted phases of these elements, in the same method. Most of those were relaxed by a learned potential and then loosely by DFT, which in a few left the potential's cell as it was.", "A label such as Si1 counts that element's sites, in the structure's order.", "The formation energy is relative to hcp Zn and diamond Si.", "Our list of phases has no other structure of this formula, so none was compared."], "values": {"formation_energy_eV_per_atom": 0.124, "energy_above_hull_meV_per_atom": 124, "cohesive_energy_eV_per_atom": 4.41, "band_gap_eV": 0.85, "gap_is_direct": false, "least_direct_gap_eV": 0.9, "density_g_per_cm3": 2.23, "volume_Å3_per_atom": 22.1, "magnetic_order": "none", "dimensions_of_bonding": 3, "is_polar": false, "nearest_neighbours_Å": {"Si–Si": 2.35, "Zn–Si": 3.24}, "neighbours": {"Zn": "8 Si at 3.24 Å", "Si1": "4 Si at 2.38 Å [tetrahedron]", "Si2": "4 Si (1 at 2.35 and 3 at 2.36 Å) [tetrahedron]", "Si3": "4 Si (2 at 2.36, 1 at 2.38 and 1 at 2.39 Å) [tetrahedron, angles 105 to 125°]"}, "lowest_mixture_of_other_formulas": [{"formula": "Si", "share_of_atoms": 0.958}, {"formula": "Zn", "share_of_atoms": 0.042}], "energy_above_that_mixture_meV_per_atom": 124}, "structure": {"cell": {"a": 10.199}, "sites": [["Zn", "2a", 0, 0, 0], ["Si", "6c", 0.25, 0, 0.5], ["Si", "16i", 0.1834, 0.1834, 0.1834], ["Si", "24k", 0, 0.3078, 0.1172]], "relaxed_in": "r²SCAN", "before_relaxation": {"source": "a calculated one from the Alexandria database", "space_group": "Pm-3n", "cell": {"a": 10.235}, "sites": [["Zn", "2a", 0, 0, 0], ["Si", "6c", 0.25, 0, 0.5], ["Si", "16i", 0.1834, 0.1834, 0.1834], ["Si", "24k", 0, 0.3077, 0.1171]]}}, "notes_on_the_results": {"notes": ["No moments survive from a start with parallel spins.", "The band gap is indirect, from R to a point near k = (0.15, 0, 0). The least direct gap lies at a point near k = (0.11, 0, 0). Here k is in the reciprocal axes of the conventional cell.", "At its size, the gap in r²SCAN is typically 20 to 40% too narrow, by our tests, and can be under half the real one."]}, "run_times": {"relaxation_and_ground_state": ["The learned potential PET-MAD, first guess at the structure, which DFT may not use (48 atoms): 12 s on 4 vCPUs (AMD EPYC).", "r²SCAN single point, 2 runs (48 atoms): 10 s (4×4×4 k-mesh) and 13 s (3×3×3 k-mesh, spin-polarised) on 16 vCPUs (AMD EPYC).", "r²SCAN relaxation, 2 runs (48 atoms): 9 s (3×3×3 k-mesh, 4 steps) and 12 s (54 k-points, 2 steps) on 16 vCPUs (AMD EPYC).", "r²SCAN single point with band energies, 4 runs (48 atoms, 3×3×3 k-mesh): from 10 s (bands at 7 k-points) to 19 s (bands at 19 k-points) on 16 vCPUs (AMD EPYC), summing to 61 s.", "Together these used 29 vCPU-minutes."]}}